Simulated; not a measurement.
{"formula": "Tl2BiPuSe4", "space_group": "P2/m", "property": "band gap", "method": {"name": "HSE06, without phonons or spin–orbit coupling", "program": "dft", "known_error": "We have no test on such magnets, and in our tests on four magnetic dioxides of actinides HSE06 missed the measured gap by 0.3 eV on average."}, "notes": ["Whether the gap is direct is judged in the zone of the magnetic cell, which is twice as large as the crystal's primitive cell and folds its bands.", "Spin–orbit coupling, which is left out, may narrow or close this gap.", "In our tests on 266 insulators with bismuth, it took 0.45 eV off the gap in the median, and up to 1.7.", "HSE06 with spin–orbit coupling isn't set up here for magnets.", "The remaining notes are on the crystal's structure and ground state.", "A partly filled 5f shell has several states in r²SCAN, and a calculation can end in one that is up to 0.1 eV per atom above the lowest, with another gap and another ranking of the magnetic orders.", "r²SCAN puts the filled 5f levels of plutonium too high and the empty ones too low, so the real gap may be much wider than r²SCAN's.", "r²SCAN+rVV10 can choose the wrong magnetic order, or give one to a crystal that really has none."], "caution": "The crystal's structure or ground state is in some doubt; see the notes after the results.", "structure": {"cell": {"a": 7.355, "b": 4.272, "c": 7.963, "beta": 108.11}, "sites": [["Tl", "1a", 0, 0, 0], ["Tl", "1e", 0.5, 0.5, 0], ["Bi", "1f", 0, 0.5, 0.5], ["Pu", "1g", 0.5, 0, 0.5], ["Se", "2m", 0.2412, 0, 0.7148], ["Se", "2n", 0.2664, 0.5, 0.2881]], "relaxed_in": "r²SCAN+rVV10", "starting_structure": "a calculated one from the Alexandria database"}, "values": {"band_gap_eV": 1.21, "gap_type": "direct", "least_direct_gap_eV": 1.21, "band_gap_with_spin_orbit_eV": null}, "ground_state": {"method": "r²SCAN+rVV10", "program": "dft", "energy_above_hull_meV_per_atom": 0, "band_gap_eV": 0.77, "band_gap_with_spin_orbit_eV": 0.0, "magnetic_order": "antiferromagnetic"}, "notes_on_the_results": {"notes": ["The remaining notes are on the crystal's structure and ground state.", "The ground state's moments on plutonium are the spins alone, without the orbital moments that spin–orbit coupling brings. The real moments on plutonium, and their order, may be quite different, or they may vanish."]}, "run_times": {"this_property": ["HSE06 single point with band energies (16 atoms, 3×3×3 k-mesh, bands at 8 k-points, spin-polarised): 32 min on 16 vCPUs (Intel Xeon).", "HSE06 single point with band energies (16 atoms, 3×3×3 k-mesh, bands at 8 k-points, spin-polarised): 5.4 min on 32 vCPUs (AMD EPYC).", "PBEsol+U single point, 2 runs (16 atoms, 6 k-points, spin-polarised): 20 to 32 s each on 4 vCPUs (Intel Xeon).", "PBEsol+U search for the lowest filling of the orbitals (16 atoms, 6 k-points, spin-polarised, light settings): 1.7 min on 4 vCPUs (Intel Xeon).", "Together these used 12 vCPU-hours."]}}